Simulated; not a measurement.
{"subject": "A step of wet etching: the Si–O bond of Si(NHSiH₃)₂(OH)–OSiH₃, attacked in water by F⁻, with 3 further water molecules", "context": "The cluster is a free molecule that stands for one site of silicon oxynitride, with no lattice to hold it. The etchant is met in ammonium fluoride and buffered HF. Clusters and etchants are crossed systematically, so this needn't be a workable etch, and one step's rate isn't a film's etch rate.", "cluster_smiles": "O[Si:1](N[SiH3])(N[SiH3])[O:2][SiH3]", "etchant_smiles": "[F-:3]", "numbered_atoms": "1 is the centre, 2 leaves it, and 3 or an atom like it attacks. Protons on N, O, S and halogens are free to move, so the names are of the starting forms.", "total_charge": -1, "method": {"search": "A learned potential (OrbMol-v2), with a correction for the solvent that we fitted to DFT, searched at random for the complexes, intermediates and saddles, with protons passing directly or by way of the other molecules. It kept only paths on which the named etchant breaks the named bond, though a water may bind the centre too, and which leave the cluster's other bonds whole. So an attack by another of the molecules, on another bond or on a capping group may be faster. Most of that search ran on a quicker network that we taught to copy the potential, which then refined the lowest. All structures are closed shells, so no path by way of radicals, or of the solid's own electrons and holes, was searched.", "structures_and_vibrations": "B3LYP-D4 in PySCF, in a C-PCM continuum of water with SMD's radii (but at least 2 Å for metals), then converged the lowest candidates, followed each saddle downhill to both its ends by relaxations in short steps, and gave the vibrations, by differences of its forces. Its basis is def2-SVP on H to F, and def2-TZVP on heavier atoms without the main groups' f functions, with diffuse functions on N, chalcogens and halogens. Every structure, vibration and energy here is from DFT or beyond. ", "energies": "Final energies are single points by PySCF, in the def2-TZVPD basis with density fitting, in SMD's continuum of water at 25 °C, with SMD18's radii for Br and I and at least 2 Å for each metal. Elements past Kr have def2's scalar-relativistic core potentials, and there is no other relativity, no spin–orbit coupling and no counterpoise correction. The second continuum is C-PCM, with 1.2 times the van der Waals radii (1.32 Å for H, and at least 2.4 Å for metals) and no surface tensions. The values in a vacuum are on the same structures. There most ions with two or more negative charges don't bind their last electrons, which only the basis holds in. CCSD(T) is a composite estimate of its basis limit in a vacuum, with ωB97M-V's solvation energy added: Hartree–Fock in quadruple zeta, MP2's correlation extrapolated from triple and quadruple zeta (both by PySCF), and Psi4's DLPNO-CCSD(T) less its local MP2 in triple zeta, with its normal cut-offs, but for a tight one on pairs and looser ones on triples. The bases are jun-cc-pV(n+d)Z for H, B to F and Al to Cl, cc-pwCVnZ for the d block, and aug-cc-pwCVnZ less its highest diffuse shell for the heavier p block, with core potentials from Cu on. The d block's outer cores and the heavier p block's d shells are correlated, and other cores are frozen. On 14 small reactions of ours, the local approximation was 0.014 eV (0.6% of their mean size) from canonical CCSD(T) on average, and at most 0.04 eV (3%), and bound every complex a little too weakly.", "charges_and_bond_orders": "Charges, Wiberg's bond orders (both in intrinsic atomic orbitals) and frontier levels are ωB97M-V's in SMD. Atoms are numbered by their lines in that point's own structure, and angles are in degrees.", "free_energies": "A free energy adds to each method's energy the zero-point and thermal terms of a rigid rotor and harmonic oscillator, with Grimme's free-rotor entropy for soft modes, at 1 mol/L. Each state is the lowest arrangement that was found for it, with no symmetry number or entropy of conformers, so values are for one bond. Changes of conformer and of hydrogen bonds, the moves of protons away from an intermediate's centre or within the reactants' and products' complexes, and a metal's uptake of water are all taken to be fast.", "barriers_and_rates": "The barrier is the largest rise in free energy along the path, from the separate reactants, their complex, or any intermediate that is reached before that rise's top. B3LYP-D4, with estimated thermal terms, judges which minima off the path are so reached. But where such a minimum seemed deep enough to raise the barrier, and its way in lay within about 30 kJ/mol of that top, ωB97M-V at 25 °C settles it for all methods. Every method's barrier is along the path that is lowest by ωB97M-V, which needn't be its own lowest. Rates are Eyring's, with no tunnelling or recrossing. The continuum is that of pure water at 25 °C at every temperature, which is a rough stand-in for a hot or concentrated bath, and its own entropy is counted in the energy. Bringing molecules together costs a gas's entropy here, so a barrier from the separate reactants probably grows too fast with temperature, by roughly 15 kJ/mol in 100 K, and these rates give no reliable activation energy."}, "known_errors": "These calculations missed their check against measurements, in every method. On 31 measured rates of molecules in water, ωB97M-V's barriers are 13 kJ/mol (17%) off on average, which is over a hundredfold in rate. It orders 49 of 53 clearly different pairs of molecules' rates rightly, but its differences are about as far off as the measured ones are large. Against 19 etch rates of Si, Ge and their compounds, each taken as one site's barrier, it's 27 kJ/mol (30%) off, and orders only 16 of 21 clear pairs rightly, so it doesn't predict selectivities. Its 22 activation energies are 30 kJ/mol (51%) too low on average. No molecule tested an oxidation, fluoride's attack on Si, or any bond of Si or Ge but Si–O, and nothing tested HfO₂, ZrO₂, a low-k film or any III–V compound but AlN. For Si–O bonds, ωB97M-V's barriers are 13 kJ/mol (19%) too high on average for four methylsiloxanes with H₃O⁺ and OH⁻, but 30 (30%) too low against six etch rates of silica. In our own tests, three new searches in place of the one, with an earlier and less thorough way of following them up, moved 102 barriers by 4 kJ/mol (6%) on average, 13 of them by over 10, and by at most 26. Converging and vibrating the structures again in a triple-zeta basis on every atom moved 21 smaller cases' barriers by 1.2 kJ/mol (1.4%) on average, and by at most 4. The forces leave out the grid's response. Adding it, on a finer grid, moved 34 structures' free energies by 0.3 kJ/mol on average (0.4% of a typical barrier), and by at most 3.", "separate_reactants": {"about": "The zero of every level is the cluster alone at 1 mol/L, and the etchant together with its waters at 1 mol/L, each in the continuum.", "cluster": {"centre": "Si2", "centre's_charge": 1.85, "centre's_neighbours": [{"atoms": "Si2–O7", "group": "O(Si), which leaves", "length_ang": 1.642, "bond_order": 0.69, "charge": -1.02, "hydrogen_bonds_accepted": 0}, {"atoms": "Si2–O1", "group": "OH", "length_ang": 1.646, "bond_order": 0.75, "charge": -0.9, "hydrogen_bonds_accepted": 0, "angle_from_the_leaving_atom": 109}, {"atoms": "Si2–N3", "group": "NH(Si)", "length_ang": 1.704, "bond_order": 0.78, "charge": -1.2, "hydrogen_bonds_accepted": 0, "angle_from_the_leaving_atom": 114}, {"atoms": "Si2–N5", "group": "NH(Si)", "length_ang": 1.708, "bond_order": 0.77, "charge": -1.2, "hydrogen_bonds_accepted": 0, "angle_from_the_leaving_atom": 104}], "highest_filled_eV": -9.837, "lowest_empty_eV": 0.784}, "etchant_with_its_waters": {"molecules": "F⁻ + 3 H₂O", "highest_filled_eV": -11.043, "imaginary_modes_counted_as_real_per_cm": ["44i"]}}, "mechanism": "associative: the centre takes a new group, and the bond breaks afterwards", "lowest_path_found": [{"point": "the reactants' complex", "molecules": "Si₄H₁₂N₂O₂ + F⁻ + 3 H₂O", "free_energy_at_25_C_kJ_per_mol": {"ωB97M-V": 25.5, "PBE0-D3(BJ)": 21.2, "r²SCAN-D4": 15.7, "LC-ωPBE-D3(BJ)": 30.4, "ωB97M-V in C-PCM": 20.7}, "energy_without_thermal_terms_by_ωB97M-V_kJ_per_mol": -52.0, "centre": "Si2", "centre's_charge": 1.83, "centre's_neighbours": [{"atoms": "Si2–O7", "group": "O(Si), which leaves", "length_ang": 1.642, "bond_order": 0.69, "charge": -1.01, "hydrogen_bonds_accepted": 0}, {"atoms": "Si2–O1", "group": "OH", "length_ang": 1.629, "bond_order": 0.8, "charge": -0.94, "hydrogen_bonds_accepted": 0, "angle_from_the_leaving_atom": 106}, {"atoms": "Si2–N3", "group": "NH(Si)", "length_ang": 1.708, "bond_order": 0.76, "charge": -1.21, "hydrogen_bonds_accepted": 0, "angle_from_the_leaving_atom": 105}, {"atoms": "Si2–N5", "group": "NH(Si)", "length_ang": 1.725, "bond_order": 0.74, "charge": -1.19, "hydrogen_bonds_accepted": 1, "angle_from_the_leaving_atom": 112}]}, {"point": "saddle 1", "what": "Between the two ends of its descents, Si2–F9 forms.", "unstable_mode_per_cm": "84i", "that_mode_mostly_changes": ["Si2–F9"], "free_energy_at_25_C_kJ_per_mol": {"ωB97M-V": 41.2, "PBE0-D3(BJ)": 47.3, "r²SCAN-D4": 37.6, "LC-ωPBE-D3(BJ)": 48.8, "ωB97M-V in C-PCM": 42.8}, "energy_without_thermal_terms_by_ωB97M-V_kJ_per_mol": -31.1, "centre": "Si2", "centre's_charge": 1.82, "centre's_neighbours": [{"atoms": "Si2–O7", "group": "O(Si), which leaves", "length_ang": 1.665, "bond_order": 0.65, "charge": -1.02, "hydrogen_bonds_accepted": 0}, {"atoms": "Si2–O1", "group": "OH", "length_ang": 1.657, "bond_order": 0.73, "charge": -0.91, "hydrogen_bonds_accepted": 0, "angle_from_the_leaving_atom": 102}, {"atoms": "Si2–N3", "group": "NH(Si)", "length_ang": 1.727, "bond_order": 0.73, "charge": -1.18, "hydrogen_bonds_accepted": 1, "angle_from_the_leaving_atom": 101}, {"atoms": "Si2–N5", "group": "NH(Si)", "length_ang": 1.713, "bond_order": 0.77, "charge": -1.19, "hydrogen_bonds_accepted": 0, "angle_from_the_leaving_atom": 101}, {"atoms": "Si2–F9", "group": "F", "length_ang": 2.457, "bond_order": 0.13, "charge": -0.69, "hydrogen_bonds_accepted": 2, "angle_from_the_leaving_atom": 178}]}, {"point": "intermediate 1", "what": "an adduct", "molecules": "Si₄H₁₂N₂O₂F⁻ + 3 H₂O", "free_energy_at_25_C_kJ_per_mol": {"ωB97M-V": 19.9, "PBE0-D3(BJ)": 26.0, "r²SCAN-D4": 16.4, "LC-ωPBE-D3(BJ)": 30.1, "ωB97M-V in C-PCM": 17.2}, "energy_without_thermal_terms_by_ωB97M-V_kJ_per_mol": -70.1, "centre": "Si2", "centre's_charge": 1.81, "centre's_neighbours": [{"atoms": "Si2–O7", "group": "O(Si), which leaves", "length_ang": 1.755, "bond_order": 0.51, "charge": -1.02, "hydrogen_bonds_accepted": 0}, {"atoms": "Si2–O1", "group": "OH", "length_ang": 1.705, "bond_order": 0.65, "charge": -0.87, "hydrogen_bonds_accepted": 1, "angle_from_the_leaving_atom": 91}, {"atoms": "Si2–N3", "group": "NH(Si)", "length_ang": 1.738, "bond_order": 0.75, "charge": -1.18, "hydrogen_bonds_accepted": 0, "angle_from_the_leaving_atom": 91}, {"atoms": "Si2–N5", "group": "NH(Si)", "length_ang": 1.758, "bond_order": 0.7, "charge": -1.17, "hydrogen_bonds_accepted": 1, "angle_from_the_leaving_atom": 90}, {"atoms": "Si2–F9", "group": "F", "length_ang": 1.786, "bond_order": 0.43, "charge": -0.64, "hydrogen_bonds_accepted": 1, "angle_from_the_leaving_atom": 179}]}, {"point": "saddle 2", "what": "Between the two ends of its descents, Si2–O7 breaks.", "unstable_mode_per_cm": "69i", "that_mode_mostly_changes": ["Si2–O7"], "free_energy_at_25_C_kJ_per_mol": {"ωB97M-V": 68.7, "PBE0-D3(BJ)": 70.9, "r²SCAN-D4": 57.6, "LC-ωPBE-D3(BJ)": 81.0, "ωB97M-V in C-PCM": 63.2}, "energy_without_thermal_terms_by_ωB97M-V_kJ_per_mol": -6.5, "centre": "Si2", "centre's_charge": 1.86, "centre's_neighbours": [{"atoms": "Si2–O7", "group": "O(Si), which leaves", "length_ang": 2.614, "bond_order": 0.12, "charge": -1.04, "hydrogen_bonds_accepted": 2}, {"atoms": "Si2–O1", "group": "OH", "length_ang": 1.643, "bond_order": 0.75, "charge": -0.9, "hydrogen_bonds_accepted": 1, "angle_from_the_leaving_atom": 82}, {"atoms": "Si2–N3", "group": "NH(Si)", "length_ang": 1.71, "bond_order": 0.78, "charge": -1.19, "hydrogen_bonds_accepted": 0, "angle_from_the_leaving_atom": 79}, {"atoms": "Si2–N5", "group": "NH(Si)", "length_ang": 1.712, "bond_order": 0.78, "charge": -1.19, "hydrogen_bonds_accepted": 0, "angle_from_the_leaving_atom": 81}, {"atoms": "Si2–F9", "group": "F", "length_ang": 1.652, "bond_order": 0.55, "charge": -0.6, "hydrogen_bonds_accepted": 0, "angle_from_the_leaving_atom": 176}]}, {"point": "the products' complex", "molecules": "Si₃H₈N₂OF⁻ + SiH₄O + 3 H₂O", "free_energy_at_25_C_kJ_per_mol": {"ωB97M-V": 39.7, "PBE0-D3(BJ)": 35.8, "r²SCAN-D4": 30.5, "LC-ωPBE-D3(BJ)": 45.8, "ωB97M-V in C-PCM": 37.1}, "energy_without_thermal_terms_by_ωB97M-V_kJ_per_mol": -28.2, "centre": "Si2", "centre's_charge": 1.86, "centre's_neighbours": [{"atoms": "Si2–O7", "group": "OH(Si), which leaves", "length_ang": 3.588, "bond_order": 0, "charge": -0.93, "hydrogen_bonds_accepted": 1}, {"atoms": "Si2–O1", "group": "O", "length_ang": 1.59, "bond_order": 0.92, "charge": -1.02, "hydrogen_bonds_accepted": 3}, {"atoms": "Si2–N3", "group": "NH(Si)", "length_ang": 1.721, "bond_order": 0.74, "charge": -1.21, "hydrogen_bonds_accepted": 0}, {"atoms": "Si2–N5", "group": "NH(Si)", "length_ang": 1.72, "bond_order": 0.75, "charge": -1.2, "hydrogen_bonds_accepted": 0}, {"atoms": "Si2–F9", "group": "F", "length_ang": 1.639, "bond_order": 0.59, "charge": -0.6, "hydrogen_bonds_accepted": 0}]}], "barrier": {"at_25_C_kJ_per_mol": {"ωB97M-V": 68.7, "PBE0-D3(BJ)": 70.9, "r²SCAN-D4": 57.6, "LC-ωPBE-D3(BJ)": 81.0, "ωB97M-V in C-PCM": 63.2}, "range_over_the_methods_kJ_per_mol": 23.4, "that_range_as_percent_of_ωB97M-V's_barrier": 34, "by_ωB97M-V_it_runs": "from the separate reactants to saddle 2", "its_parts_by_ωB97M-V_kJ_per_mol": {"energy_in_a_vacuum": -102.1, "the_continuum": 95.6, "zero_point_energy": 12.1, "thermal_enthalpy": -5.4, "minus_T_times_entropy": 68.4}, "the_same_rise_by_the_structures'_B3LYP-D4_kJ_per_mol": 80.1}, "rates": [{"celsius": 25, "barrier_by_ωB97M-V_kJ_per_mol": 68.7, "log10_of_the_rate_per_second_with_1_mol_per_L_of_etchant": {"ωB97M-V": 0.8, "PBE0-D3(BJ)": 0.4, "r²SCAN-D4": 2.7, "LC-ωPBE-D3(BJ)": -1.4, "ωB97M-V in C-PCM": 1.7}, "log10_of_the_dilute_rate_constant_from_the_separate_reactants_by_ωB97M-V_L_per_mol_s": 0.8}, {"celsius": 80, "barrier_by_ωB97M-V_kJ_per_mol": 80.8, "log10_of_the_rate_per_second_with_1_mol_per_L_of_etchant": {"ωB97M-V": 0.9, "PBE0-D3(BJ)": 0.6, "r²SCAN-D4": 2.6, "LC-ωPBE-D3(BJ)": -0.9, "ωB97M-V in C-PCM": 1.7}}], "net_reaction": {"about": "That bond's reaction with the neutral reagent, between separate molecules in the continuum with no explicit water, each at 1 mol/L but for water, which is pure. Against eight measured equilibria, ωB97M-V's net reactions are 28 kJ/mol (109%) too favourable for the four in which HF replaces a borate's OH, and 6 (47%) off on average for the rest. Against the NBS tables (Wagman et al., J. Phys. Chem. Ref. Data 11, Suppl. 2, 1982), ωB97M-V in SMD hydrates a lone HF 14 kJ/mol (43%) too weakly, and a water 4 kJ/mol (16%) too strongly, which by itself makes the side with HF too high.", "smiles": "F + O[Si](N[SiH3])(N[SiH3])O[SiH3] >> O[SiH3] + O[Si](F)(N[SiH3])N[SiH3]", "free_energy_at_25_C_kJ_per_mol": {"ωB97M-V": -30.4, "PBE0-D3(BJ)": -27.5, "r²SCAN-D4": -33.0, "LC-ωPBE-D3(BJ)": -25.5, "CCSD(T)": -28.8, "ωB97M-V in C-PCM": -27.1}, "energy_without_thermal_terms_by_ωB97M-V_kJ_per_mol": -23.3}, "starts_in_the_search": 9511, "series": ["Si(OH)–OSiH₃, with OSiH₃ or NHSiH₃ on the centre, in which what changes is the number of NHSiH₃ groups on the centre", "Si(NHSiH₃)₂(OH)–OSiH₃ with each etchant"], "structures_ang": {"the separate cluster": ["O -0.468 2.653 0.608", "Si -0.145 1.068 0.306", "N -0.271 0.276 1.810", "Si 0.622 -1.123 2.308", "N 1.383 0.756 -0.390", "Si 1.707 -0.051 -1.890", "O -1.207 0.523 -0.821", "Si -2.342 -0.632 -1.118", "H -0.572 3.248 -0.150", "H -0.959 0.631 2.475", "H 2.027 -0.804 2.679", "H -0.058 -1.699 3.493", "H 0.669 -2.133 1.222", "H 2.202 1.099 0.114", "H 1.002 -1.356 -1.957", "H 1.283 0.743 -3.073", "H 3.171 -0.278 -1.972", "H -2.071 -1.840 -0.302", "H -2.285 -0.975 -2.557", "H -3.688 -0.106 -0.785"], "the reactants' complex": ["O 1.118 1.072 1.191", "Si 0.908 0.071 -0.077", "N -0.389 -1.036 0.008", "Si -0.294 -2.748 0.211", "N 0.688 0.982 -1.525", "Si 0.098 0.291 -3.011", "O 2.255 -0.867 -0.126", "Si 3.653 -1.209 0.666", "F -0.788 2.572 1.906", "O -3.162 0.344 0.060", "O -1.653 2.645 -0.574", "O -2.384 0.698 2.736", "H 0.371 1.689 1.481", "H -1.338 -0.644 -0.030", "H -1.674 -3.260 0.406", "H 0.529 -3.125 1.390", "H 0.301 -3.432 -0.967", "H 1.302 1.791 -1.641", "H -1.375 0.122 -2.968", "H 0.446 1.223 -4.112", "H 0.698 -1.038 -3.294", "H 4.609 -0.083 0.532", "H 3.389 -1.454 2.106", "H 4.235 -2.426 0.055", "H -2.717 1.156 -0.273", "H -2.992 0.385 1.028", "H -0.902 2.186 -1.002", "H -1.364 2.713 0.375", "H -1.815 -0.046 2.983", "H -1.754 1.425 2.466"], "saddle 1": ["O -0.315 1.191 -1.909", "Si -0.039 0.578 -0.394", "N -1.431 0.491 0.624", "Si -1.913 1.729 1.737", "N 1.112 -0.687 -0.290", "Si 2.585 -0.644 0.605", "O 0.791 1.825 0.332", "Si 1.539 3.243 -0.006", "F -1.294 -1.210 -1.519", "O -0.914 -1.959 2.276", "O 0.174 -2.058 -3.514", "O -1.351 -3.366 -0.096", "H -0.829 0.565 -2.444", "H -2.180 -0.094 0.252", "H -3.265 1.374 2.238", "H -1.984 3.085 1.130", "H -0.982 1.806 2.890", "H 0.830 -1.590 -0.664", "H 3.231 -1.975 0.470", "H 2.383 -0.369 2.053", "H 3.526 0.389 0.099", "H 2.494 3.083 -1.132", "H 2.279 3.670 1.205", "H 0.546 4.286 -0.365", "H -1.071 -2.562 1.513", "H -0.984 -1.077 1.858", "H 1.050 -1.681 -3.346", "H -0.382 -1.738 -2.754", "H -2.231 -3.762 -0.180", "H -1.373 -2.546 -0.669"], "intermediate 1": ["O -0.799 1.293 0.777", "Si 0.031 0.712 -0.595", "N -0.514 1.171 -2.181", "Si -1.575 0.265 -3.186", "N 1.466 -0.272 -0.341", "Si 1.498 -1.980 -0.624", "O -0.965 -0.733 -0.630", "Si -2.235 -1.407 0.121", "F 1.050 2.177 -0.537", "O -0.637 0.230 3.297", "O 2.029 -0.062 2.515", "O 2.479 2.636 1.780", "H -0.520 2.186 1.028", "H -0.128 2.026 -2.577", "H -1.746 1.042 -4.447", "H -2.935 0.066 -2.616", "H -1.067 -1.078 -3.571", "H 2.354 0.206 -0.491", "H 1.005 -2.413 -1.957", "H 0.765 -2.749 0.412", "H 2.928 -2.392 -0.540", "H -1.897 -1.847 1.502", "H -3.399 -0.486 0.215", "H -2.658 -2.608 -0.647", "H -0.781 0.558 2.375", "H -1.104 -0.618 3.336", "H 1.822 -0.195 1.560", "H 1.140 -0.023 2.933", "H 2.005 2.561 0.927", "H 2.387 1.734 2.160"], "saddle 2": ["O 0.321 0.782 -1.770", "Si -0.273 -0.538 -0.992", "N -1.579 -0.245 0.072", "Si -3.258 -0.597 -0.129", "N 0.875 -1.771 -0.685", "Si 0.913 -3.385 -1.306", "O 0.952 0.547 1.047", "Si 1.297 -0.284 2.386", "F -1.122 -1.258 -2.213", "O -1.143 3.150 -1.214", "O 2.606 1.645 -0.597", "O -0.356 2.813 1.433", "H 1.188 1.150 -1.461", "H -1.322 0.237 0.931", "H -3.958 -0.140 1.097", "H -3.515 -2.050 -0.310", "H -3.856 0.096 -1.301", "H 1.655 -1.520 -0.081", "H 1.994 -4.110 -0.594", "H -0.376 -4.088 -1.078", "H 1.191 -3.445 -2.766", "H 1.835 0.585 3.477", "H 2.326 -1.346 2.150", "H 0.102 -0.982 2.954", "H -0.705 2.339 -1.546", "H -0.910 3.133 -0.257", "H 2.062 1.259 0.166", "H 2.598 2.604 -0.459", "H 0.294 3.459 1.747", "H 0.163 1.961 1.301"], "the products' complex": ["O 1.097 0.475 -0.191", "Si -0.174 1.425 -0.290", "N -1.025 1.355 -1.784", "Si -1.339 -0.010 -2.798", "N -1.311 1.153 0.972", "Si -3.029 1.017 0.826", "O 0.841 -1.758 1.018", "Si -0.626 -2.288 1.542", "F 0.317 2.985 -0.177", "O 3.086 -1.118 2.591", "O 3.327 1.226 1.049", "O 2.420 -0.330 -2.367", "H 0.913 -0.858 0.527", "H -1.410 2.243 -2.112", "H -0.922 -1.230 -2.068", "H -0.601 0.051 -4.088", "H -2.785 -0.106 -3.128", "H -0.944 1.081 1.922", "H -3.435 -0.109 -0.053", "H -3.653 2.246 0.268", "H -3.580 0.781 2.184", "H -1.110 -1.531 2.726", "H -1.657 -2.203 0.477", "H -0.453 -3.708 1.937", "H 3.282 -0.282 2.112", "H 2.292 -1.453 2.122", "H 4.038 1.178 0.392", "H 2.495 0.986 0.547", "H 1.910 -0.030 -1.564", "H 2.037 -1.189 -2.593"]}, "run_times": ["search by a learned potential (OrbMol-v2) plus a model of solvation (30 atoms): 1,231 s on 32 vCPUs (AMD EPYC).", "convergence of saddles, with the descents to their ends, by B3LYP-D4 in C-PCM water, in PySCF, 2 runs (30 atoms): 705 to 880 s each on 16 vCPUs (AMD EPYC).", "relaxation of the lowest candidates by B3LYP-D4 in C-PCM water, in PySCF, 3 runs (30 atoms): 440 to 547 s each on 16 vCPUs (AMD EPYC).", "vibrations by B3LYP-D4 in C-PCM water, in PySCF, 5 runs (30 atoms): 706 to 867 s each on 32 vCPUs (AMD EPYC, Intel Xeon).", "search by a learned potential (OrbMol-v2) plus a model of solvation, 3 runs (10 to 20 atoms): 163 to 269 s each on 16 vCPUs (AMD EPYC, Intel Xeon).", "relaxation of the lowest candidates by B3LYP-D4 in C-PCM water, in PySCF (20 atoms): 255 s on 8 vCPUs (Intel Xeon).", "vibrations by B3LYP-D4 in C-PCM water, in PySCF, 2 runs (16 to 20 atoms): 175 to 257 s each on 16 vCPUs (AMD EPYC).", "relaxation of the lowest candidates by B3LYP-D4 in C-PCM water, in PySCF, 4 runs (2 to 16 atoms): 12 to 262 s each on 4 vCPUs (AMD EPYC, Intel Xeon).", "vibrations by B3LYP-D4 in C-PCM water, in PySCF, 3 runs (2 to 10 atoms): 7 to 75 s each on 4 vCPUs (AMD EPYC, Intel Xeon).", "search by a learned potential (OrbMol-v2) plus a model of solvation, 2 runs (2 to 6 atoms): 11 to 18 s each on 4 vCPUs (AMD EPYC).", "def2-TZVPD single points in PySCF, in four functionals in SMD water, and in ωB97M-V also in C-PCM and a vacuum, 5 runs (30 atoms): 532 to 700 s each on 8 vCPUs (AMD EPYC).", "def2-TZVPD single points in PySCF, in four functionals in SMD water, and in ωB97M-V also in C-PCM and a vacuum, 5 runs (2 to 20 atoms): 11 to 310 s each on 4 vCPUs (AMD EPYC, Intel Xeon)."]}